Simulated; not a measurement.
{"property": "adsorption energy", "adsorbate": "tBuOH", "adsorbate_name": "tert-butanol", "adsorbate_formula": "C4H10O", "surface": "Ir(111), with a quarter layer of O in fcc hollows (2×2)", "series": ["Adsorption of water and the alcohols, ROH, on Ir(111), with a quarter layer of O in fcc hollows (2×2), changing the group R"], "definition": "The energy of the slab with one adsorbate, less those of the relaxed clean slab and the free adsorbate, so that a negative one means binding. It has no zero-point, thermal or spin–orbit term.", "method": "Plane-wave PAW DFT, with a dipole correction and Gaussian smearing of 0.2 eV, extrapolated to none. r²SCAN+rVV10 relaxed the slabs at a cutoff of 570 eV with a shifted 2×2 mesh, and their energies are single points with a shifted 3×3 mesh. rev-vdW-DF2 and vdW-DF2 each relaxed the lowest structure and its references again, with no search of its own (so a looser form may be lower in it) and with the slab scaled to its own lattice, at 510 eV (570 for vdW-DF2). The free adsorbate is in a box, at Γ with 0.01 eV of smearing, relaxed from a conformer that the learned potential OrbMol chose. The DFT code's cutoffs are the middle of a smooth edge, and its single points have its search for lower electronic states. The slab's runs have no spin.", "slab": "The slab was cut from the bulk crystal, with 4 atomic layers. The lowest 2 are held at the bulk's places. Its cell has 64 Ir and 4 O, and one adsorbate on one side, which is 0.98 per nm².", "search": "The learned potential PET-MAD with D3 and another learned potential proposed poses from 240 starts and 48 further moves. DFT took a few steps in 10 trials, and went on to relax 3. The search was for the whole molecule, and didn't look for its reactions, whose products may lie much lower. Starts were put in contact, so a barrier may lie between the gas and a structure here.", "known_errors": "This sort of face wasn't checked against measurements. On others r²SCAN+rVV10 mostly bound small adsorbates too strongly, with mean errors of 23% for atoms, radicals and CO on bare metals, 31% for other molecules there and 41% on bare conducting compounds. Against the RPA on its own structures, on Cu, Ru, Mo and TiN, r²SCAN+rVV10 bound molecules more strongly by 0.42 eV on average (44%, in 38 cases), and atoms and radicals by 0.45 eV (12%, in 17). rev-vdW-DF2 did so by 21% and 13%. In 70 random cases, two searches that were at least as thorough as this one differed by over 0.05 eV in five (by up to 1.2 eV, or about 50%), and in a sixth only one of them found a minimum with the molecule whole. So a lower structure is missed in a few per cent or more. In 25 cases, 1.3 to 2 times the area moved the energy by 0.02 eV on average (1%), and 0.19 at most. On ten metallic faces two more held layers moved CO's and O's energies by 0.06 eV on average (2%), and by 0.13 at most. ", "adsorption_energy_eV": {"r²SCAN+rVV10": -1.2, "rev-vdW-DF2": -0.97, "vdW-DF2": -0.76}, "agreement": "The 3 functionals agree on the sign. They span 0.44 eV, or 37% of r²SCAN+rVV10's value.", "log10_of_the_desorption_rate_per_s": {"about": "Only an estimate, which takes the binding energy for the barrier. Its prefactor of 1e16 per second is assumed, and could be off by two or three powers of ten. Each 0.1 eV of error in the energy is about another, and r²SCAN+rVV10 mostly binds too strongly, so the true rate is probably higher, and may lie outside the range. A reaction may come first.", "150 °C": {"r²SCAN+rVV10": 2, "range_over_the_functionals": [2, 7]}, "300 °C": {"r²SCAN+rVV10": 5, "range_over_the_functionals": [5, 9]}}, "in_r²SCAN+rVV10": {"geometry": {"about": "A bond here is a distance within 0.4 Å of the sum of two covalent radii, or 0.3 Å with H.", "binding": "Its O is bonded to 1 Ir of the surface. It donates 1 hydrogen bond.", "bonds_to_the_surface": {"adsorbate O (which had bonds to 1 C and 1 H) to surface Ir": {"ang": [2.22], "bond_index_ICOBI": [0.23]}}, "hydrogen_bonds_ang": [{"adsorbate O–H···O": 2.03}], "height_of_its_lowest_O_over_the_outermost_O_ang": 0.96, "its_most_changed_bonds_free_and_adsorbed_ang": {"C–O": [[1.438, 1.485]], "C–C": [[1.525, 1.511], [1.525, 1.518], [1.519, 1.522]], "O–H": [[0.962, 0.972]]}, "angles_free_and_adsorbed_deg": {"at its bonded O": [[107.7], [107.3]]}, "largest_move_in_the_slab_but_for_H_ang": {"Ir": 0.07}, "shortest_distance_to_its_periodic_images_ang": 6.69}, "parts_of_the_energy_eV": {"straining_the_slab": 0.09, "straining_the_adsorbate": 0.08, "joining_the_two_in_those_shapes": -1.37}, "rVV10's_term_within_the_whole_eV": -0.49, "bader_charges_e": {"net_on_the_adsorbate's_atoms": 0.13, "at_its_closest_bonds_before_and_after": {"adsorbate O (which had bonds to 1 C and 1 H)": [-1.11, -1.1], "surface Ir": [-0.06, 0.13]}}, "dipole_of_the_free_adsorbate_debye": 1.57, "work_function_clean_and_covered_eV": [5.76, 4.62], "d_band_centre_of_the_clean_site_from_the_fermi_level_eV": {"Ir": -2.27}, "other_relaxed_structures": [{"binding": "1 of its H is bonded to 1 Ir of the surface. It donates 1 hydrogen bond.", "closest_bonds": ["adsorbate H (which had bonds to 1 C) to surface Ir, 1.97 Å"], "energy_from_the_same_zero_eV": -0.71}], "structure": {"about": "In Å, from the slab's nearest atom, with z along the outward normal.", "cell_ang": [[10.844, 0.0, 0.0], [-5.422, 9.391, 0.0], [0.0, 0.0, 29.0]], "adsorbate": ["C 2.69 -0.65 3.25", "C 2.72 -1.81 2.26", "C 1.61 -2.81 2.53", "C 4.09 -2.45 2.20", "O 2.47 -1.18 0.94", "H 2.87 -1.02 4.26", "H 1.72 -0.15 3.24", "H 3.46 0.08 2.99", "H 0.63 -2.33 2.50", "H 1.63 -3.62 1.80", "H 1.74 -3.25 3.53", "H 4.10 -3.28 1.50", "H 4.84 -1.71 1.90", "H 4.35 -2.83 3.19", "H 1.61 -0.73 1.00"], "nearest_atoms_of_the_slab": ["O 0.00 0.00 0.00", "Ir 2.68 -1.55 -1.23", "O 2.68 -4.69 -0.03", "O 5.38 0.02 -0.02", "Ir 1.37 0.86 -1.26", "Ir 4.10 -3.87 -1.24", "Ir -0.05 -1.62 -1.25", "Ir 1.26 -3.87 -1.24", "Ir 5.40 -1.61 -1.24", "Ir 3.98 0.85 -1.25", "Ir 6.69 -3.86 -1.23"]}}, "as_the_other_functionals_relaxed_it": {"rev-vdW-DF2": {"lattice_longer_by_percent": 0.6, "bond_from_its_O_to_Ir_ang": 2.25}, "vdW-DF2": {"lattice_longer_by_percent": 4.0, "bond_from_its_O_to_Ir_ang": 2.43}}, "orbital_levels_from_the_vacuum_eV": {"about": "An empty level within 1.2 eV of the vacuum is left out.", "r²SCAN+rVV10": {"free_adsorbate": {"highest_filled": -6.47}}}, "runs_below": "They are those on the slab with its adsorbate, and any that ran out of memory. The references' had like inputs, and are left out with their warnings. The first steps were stopped after six on purpose, which the DFT code can call a failure.", "run_times": ["relaxations with a learned potential, and not DFT (83 atoms): 30 s on one shared H100.", "search for poses with the learned potential PET-MAD-S 1.6.0 and D3 (83 atoms): 970 s on 16 vCPUs (AMD EPYC).", "r²SCAN+rVV10 first steps from several poses in the DFT code, 3 runs (83 atoms): 993 to 1,576 s each on 8 vCPUs (AMD EPYC, Intel Xeon).", "r²SCAN+rVV10 relaxation, 3 runs (83 atoms): 185 to 369 s each on 8 vCPUs (AMD EPYC, Intel Xeon).", "r²SCAN+rVV10 single point, 2 runs (83 atoms): 365 to 1,542 s each on 8 vCPUs (AMD EPYC, Intel Xeon).", "rev-vdW-DF2 relaxation (83 atoms): 375 s on 8 vCPUs (Intel Xeon).", "rev-vdW-DF2 single point (83 atoms): 99 s on 8 vCPUs (AMD EPYC).", "vdW-DF2 relaxation (83 atoms): 768 s on 8 vCPUs (AMD EPYC).", "vdW-DF2 single point (83 atoms): 137 s on 16 vCPUs (Intel Xeon)."]}